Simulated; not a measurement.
{"material": "amorphous Ge₄₀Sb₂₆Se₂₀Te₁₄", "nominal_atomic_percent": {"Ge": 40.0, "Sb": 26.0, "Se": 20.0, "Te": 14.0}, "how_its_cells_were_made": "A learned potential (a NEP) cooled 6 melts of about 100 atoms (starting temperature 1200 K) at 0.7 K/ps, under 0.3 GPa, and another, PET-MAD, annealed them. VASP, in r²SCAN+rVV10 without spin, then relaxed each glass's atoms and volume at 0 K. The melts were cooled under a load, which was chosen to bring six trial glasses near their measured densities. So fast a quench leaves more disorder than a real glass has, and the composition may really crystallise or unmix.", "cell": "Number 5 of 6. One cell's values scatter about the glass's.", "atoms_in_the_cell": {"Ge": 40, "Sb": 26, "Se": 20, "Te": 14}, "structure": {"method": "A learned potential's quench, last relaxed in r²SCAN+rVV10 by our DFT code.", "cubic_cell_side_angstrom": 14.262, "positions_angstrom": {"Ge": [[10.94, 4.74, 12.49], [1.64, 8.49, 3.25], [10.21, 3.07, 10.8], [9.31, 12.03, 11.59], [3.21, 0.28, 11.2], [6.0, 13.65, 5.19], [10.92, 0.32, 4.5], [6.85, 5.17, 11.87], [10.17, 10.83, 8.15], [3.26, 11.7, 6.94], [12.67, 3.54, 4.99], [5.34, 6.22, 1.01], [1.53, 0.99, 12.93], [9.1, 13.54, 1.82], [0.88, 4.84, 11.19], [0.26, 1.75, 9.32], [12.73, 0.68, 8.05], [6.0, 4.44, 4.4], [1.39, 8.23, 12.46], [12.64, 9.99, 2.44], [3.79, 1.94, 7.24], [0.24, 4.16, 3.33], [2.44, 0.75, 8.94], [10.26, 10.05, 10.49], [5.83, 8.51, 0.02], [5.32, 9.32, 6.85], [9.21, 9.49, 14.19], [12.52, 4.31, 7.44], [12.76, 5.88, 11.24], [12.69, 9.71, 10.61], [13.52, 12.58, 8.51], [9.5, 0.9, 11.69], [13.01, 1.08, 5.63], [10.23, 3.79, 4.47], [6.46, 0.2, 12.75], [2.18, 2.7, 0.54], [1.45, 13.27, 7.54], [8.07, 12.37, 6.13], [7.18, 5.55, 2.5], [3.51, 12.15, 13.9]], "Sb": [[4.24, 12.07, 11.36], [13.69, 8.55, 8.36], [13.85, 12.07, 11.21], [1.13, 0.02, 5.03], [10.76, 2.44, 8.28], [12.49, 10.72, 6.81], [0.99, 10.81, 4.75], [4.11, 3.05, 3.01], [8.9, 6.31, 13.21], [11.99, 3.27, 0.22], [7.0, 7.41, 8.22], [3.75, 12.04, 4.3], [5.24, 6.8, 10.42], [7.24, 4.68, 6.85], [10.52, 7.08, 1.94], [8.84, 1.75, 5.56], [13.41, 5.54, 1.2], [2.59, 5.52, 6.66], [7.68, 13.7, 10.3], [9.69, 4.27, 1.88], [2.98, 5.8, 2.44], [8.72, 7.9, 10.75], [2.24, 2.91, 5.18], [8.2, 7.78, 3.54], [6.32, 9.25, 11.62], [11.66, 8.32, 4.34]], "Se": [[0.35, 2.04, 2.03], [0.19, 8.93, 1.35], [12.92, 8.06, 12.41], [1.68, 7.01, 10.38], [11.1, 0.72, 2.18], [8.42, 10.02, 6.73], [11.12, 13.47, 12.29], [13.77, 1.59, 11.6], [7.9, 11.49, 13.38], [5.35, 11.46, 8.1], [1.43, 5.12, 14.13], [5.52, 10.12, 4.49], [5.08, 1.74, 11.35], [8.28, 1.53, 13.68], [7.37, 9.55, 1.68], [5.89, 0.8, 7.21], [0.39, 4.09, 8.65], [9.44, 5.77, 5.64], [9.55, 13.18, 8.02], [13.61, 12.04, 3.15]], "Te": [[11.64, 6.53, 8.77], [1.06, 12.99, 0.03], [5.02, 14.02, 0.69], [7.78, 3.58, 10.03], [11.16, 11.17, 0.68], [5.04, 4.24, 13.56], [9.9, 12.16, 4.22], [2.65, 9.14, 7.05], [4.39, 4.21, 8.42], [7.26, 1.02, 3.32], [4.51, 6.61, 4.84], [1.98, 10.54, 10.64], [3.6, 9.72, 0.68], [14.13, 7.14, 4.9]]}}, "density": {"method": "The volume that VASP's r²SCAN+rVV10 gave after the learned potential's quench.", "known_error": "It was about 4% under the measured density in 32 chalcogenide glasses and films.", "g_per_cm3": 5.4}, "thermal_conductivity": {"method": "Calculated by the harmonic theory of Allen and Feldman, in r²SCAN+rVV10 without spin, by our plane-wave PAW DFT code. That relaxed the cell's atoms again at its volume, to 0.003 eV/Å, and found its force constants by perturbation theory, at 300 eV and Γ. They were interpolated to 4×4×4 wavevectors. The long-ranged forces of the Born charges are left out in this cell, where the filled and empty levels at that k-point, which may be a defect's, lie within 0.5 eV, and the levels there are smeared by 0.05 eV. A mode's diffusivity sums its couplings to the others by the heat flux, and we gave that sum's delta function a Gaussian's standard deviation of 0.37 meV, which is four spacings of the lower half of the modes. The modes have Bose–Einstein statistics, and the structure is frozen at every temperature. Anharmonicity, the long free paths of sound waves, any electrons' heat and a film's interfaces are left out.", "known_error": "It usually reads low, and it failed its check on changes. For about 35 chalcogenide glasses and films at room temperature, it gave a median of about 0.75 of the measured value, and 0.6 to 1.15 for eight in ten. Most bulk selenides read about 0.7, as did Ge₂Sb₂Te₅, the best-measured film, while one laboratory's films and two Te-rich glasses mostly read high. It followed the changes among bulk Ge–Ga–Se glasses, but among like tellurides it did worse than assuming none. Other temperatures are unchecked, and many such glasses soften or crystallise below 600 K.", "at_300_k_w_per_m_k": 0.17, "along_x_y_and_z_at_300_k_w_per_m_k": [0.185, 0.174, 0.151], "by_temperature_w_per_m_k": {"100 K": 0.156, "150 K": 0.164, "200 K": 0.168, "250 K": 0.169, "300 K": 0.17, "400 K": 0.171, "500 K": 0.172, "600 K": 0.172}}, "run_times": ["r²SCAN+rVV10 relaxation, perturbation theory and Allen–Feldman sums in our DFT code (100 atoms): 1,019 s on 16 vCPUs (AMD EPYC)."]}